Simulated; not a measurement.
{"formula": "Co2VSe4", "space_group": "Cm", "property": "a calculation that gave no result", "of": {"calculation": "magnetocrystalline anisotropy", "settings": {"functional": "r2SCAN", "self-consistent": false}}, "method": {"name": "magnetocrystalline anisotropy, for the crystal as relaxed in r²SCAN", "program": "dft"}, "notes": ["The remaining notes are on the crystal's structure and ground state.", "Without a U, r²SCAN can turn an insulating sulfide or selenide with moments into a metal, as r²SCAN did GaV₄S₈ in our tests, though most such metals had no gap in HSE06 either.", "r²SCAN can give a metal moments that are too large, or that the real one lacks, and can choose the wrong order."], "caution": "The crystal's structure or ground state is in some doubt; see the notes after the results.", "structure": {"cell": {"a": 12.635, "b": 3.556, "c": 6.036, "beta": 117.18}, "sites": [["Co", "2a", 0, 0, 0], ["Co", "2a", 0.2731, 0, 0.3108], ["V", "2a", 0.5146, 0, 0.6116], ["Se", "2a", 0.1492, 0, 0.8658], ["Se", "2a", 0.3697, 0, 0.7602], ["Se", "2a", 0.626, 0, 0.3196], ["Se", "2a", 0.9003, 0, 0.278]], "relaxed_in": "r²SCAN", "starting_structure": "a calculated one from the Alexandria database"}, "ground_state": {"method": "r²SCAN", "program": "dft", "energy_above_hull_meV_per_atom": 56, "magnetic_order": "ferromagnetic"}, "notes_on_the_results": {"notes": ["The anisotropy is not settled, since the spins' response to spin–orbit coupling comes out unstable. An unstable response may be the method's fault, or the calculated collinear order may be no minimum.", "The remaining notes are on the crystal's structure and ground state.", "Another structure of this formula, one from the Materials Project in space group C2/m, lies 16 meV per atom below the crystal."]}, "run_times": {"this_calculation": ["r²SCAN single point with force-theorem magnetic anisotropy, stopped by an error, 3 runs (7 atoms, 384 k-points, spin-polarised): 2.3 to 2.5 min each on 16 vCPUs (Intel Xeon), summing to 7.2 min."]}}